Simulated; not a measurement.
{"formula": "La2MgAl2", "space_group": "Cmmm", "property": "Bader charges", "method": {"name": "r²SCAN, with Bader's analysis of the density", "program": "our DFT code", "known_error": "In our tests on over 100 crystals, our DFT code's and VASP's mean charges of an element differed by 0.01 e in the median, and by about 0.3 e at most, in perchlorates, where our DFT code's match a calculation with all the electrons."}, "notes": ["A Bader charge is not an oxidation state: in a salt it's usually smaller, and in an alloy it also counts how the atoms share the space.", "Our own script averages the atoms' charges, and gives any maximum of the density on a bond between two like atoms of a non-metal or metalloid to those atoms.", "Electrons between the atoms, as in an electride, count as an atom's unless the density has a maximum there."], "caution": "The crystal's structure or ground state is in some doubt; see the notes after the results.", "structure": {"cell": {"a": 4.568, "b": 15.619, "c": 3.897}, "sites": [["La", "4i", 0, 0.1243, 0], ["Mg", "2c", 0.5, 0, 0.5], ["Al", "4j", 0, 0.2951, 0.5]], "relaxed_in": "r²SCAN", "starting_structure": "a calculated one from the Alexandria database"}, "values": {"mean_charges_e": {"La": 1.06, "Mg": -0.04, "Al": -1.04}, "mean_basin_volumes_Å3": {"La": 27.6, "Mg": 26.1, "Al": 28.8}}, "ground_state": {"method": "r²SCAN", "program": "our DFT code", "energy_above_hull_meV_per_atom": 64, "magnetic_order": "ferromagnetic", "kind_of_order_is_decided_in_this_method": false}, "notes_on_the_results": {"notes": ["The remaining notes are on the crystal's structure and ground state.", "The magnetic order is undecided, since the lowest states are too close to rank with confidence. DFT often gives a metal weak moments that the real one lacks, so this one's may not be real."]}, "run_times": {"this_property": ["Our DFT code, r²SCAN single point with Bader charges (5 atoms, 640 k-points, spin-polarised): 61 s on 4 vCPUs (AMD EPYC)."]}}